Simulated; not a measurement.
{"formula": "SrGa2S4", "space_group": "Fddd", "property": "relaxed structure and ground state", "method": {"name": "r²SCAN", "program": "dft", "in_general": "The crystal is relaxed with density functional theory in a plane-wave PAW code, using r²SCAN, a meta-GGA functional, with spin. DFT starts from a learned potential's guess (PET-MAD or PET-OMat) where that lies near the starting structure, and from the starting structure too where the guess goes far. A few collinear magnetic orders are tried wherever a moment survives, and the relaxation keeps the starting symmetry unless such an order lowers it. All this is at 0 K, for perfectly ordered crystals, without zero-point energy, spin–orbit coupling, a Hubbard U or long-range dispersion forces."}, "values": {"volume_Å3_per_atom": 23.71, "density_g_per_cm3": 3.55, "formation_energy_eV_per_atom": -1.379, "cohesive_energy_eV_per_atom": 4.13, "band_gap_eV": 3.27, "least_direct_gap_eV": 3.29, "magnetic_order": "none"}, "structure": {"origin_choice": 2, "cell": {"a": 12.257, "b": 20.592, "c": 21.041}, "sites": [["Sr", "8a", 0.125, 0.125, 0.125], ["Sr", "8b", 0.125, 0.125, 0.625], ["Sr", "16g", 0.125, 0.125, 0.3733], ["Ga", "32h", 0.0858, 0.3037, 0.2498], ["Ga", "32h", 0.1235, 0.2627, 0.7505], ["S", "32h", 0.0011, 0, 0.9182], ["S", "32h", 0.0012, 0.2503, 0.6685], ["S", "32h", 0.0062, 0.3451, 0.499], ["S", "32h", 0.0149, 0.0773, 0.751]], "relaxed_in": "r²SCAN", "starting_structure": "a calculated one from the Materials Project", "before_relaxation": {"space_group": "Fddd", "origin_choice": 2, "cell": {"a": 12.242, "b": 20.575, "c": 20.993}, "sites": [["Sr", "8a", 0.125, 0.125, 0.125], ["Sr", "8b", 0.125, 0.125, 0.625], ["Sr", "16g", 0.125, 0.125, 0.3733], ["Ga", "32h", 0.0857, 0.3034, 0.2499], ["Ga", "32h", 0.1235, 0.2628, 0.7504], ["S", "32h", 0.001, 0, 0.9179], ["S", "32h", 0.0011, 0.2503, 0.6683], ["S", "32h", 0.0061, 0.3452, 0.499], ["S", "32h", 0.0149, 0.0772, 0.751]]}}, "notes_on_the_results": {"notes": ["Relaxed SrGa₂S₄: space group Fddd, 56 atoms in the primitive cell, 23.71 Å³ per atom, 3.55 g/cm³", "Neighbours: Sr1, Sr2 and Sr3 have 8 S at 3.11 to 3.15 Å. Ga1 and Ga2 have 4 S at 2.25 to 2.30 Å [GaS₄, with angles of 96 to 123°]. S1 and S2 have 2 Ga at 2.30 Å (83 to 84° apart) and 2 Sr at 3.11 to 3.15 Å. S3 and S4 have 2 Ga at 2.25 to 2.30 Å (114° apart) and 2 Sr at 3.13 Å. The shortest Ga–Ga distance is 3.05 Å and Sr–Ga 3.87 Å.", "Formation energy: −1.379 eV per atom, from fcc Sr (space group Fm-3m, ferromagnetic in r²SCAN, unlike the real metal; the moments lower it by about 8 meV per atom), α-Ga (space group Cmce) and orthorhombic S₈ (space group Fddd).", "Magnetism: no moments survive from a start with parallel spins.", "Band gap (r²SCAN): 3.27 eV, indirect, from a point near k = (0, 0.78, 0) to Γ. At their nearest, the two edges' k-points lie 0.24 Å⁻¹ apart. The least direct gap is 3.29 eV, at a point near k = (0, 0.33, 0). Here k is in the reciprocal axes of the conventional cell."]}, "run_times": {"this_calculation": ["The learned potential PET-MAD, first guess at the structure, which DFT may not use (56 atoms): 9 s on 4 vCPUs (AMD EPYC).", "r²SCAN single point, 2 runs (56 atoms): 24 s (2×2×2 k-mesh, spin-polarised) and 47 s (32 k-points) on 16 vCPUs (Intel Xeon).", "r²SCAN relaxation (56 atoms, 2×2×2 k-mesh, 4 steps): 13 s on 16 vCPUs (AMD EPYC).", "r²SCAN single point with band energies, 3 runs (56 atoms, 2×2×2 k-mesh): from 26 s (bands at 15 k-points) to 64 s (bands at 21 k-points) on 16 vCPUs, summing to 2.2 min.", "Together these used 58 vCPU-minutes."]}}